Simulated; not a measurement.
{"formula": "SrCo(PO4)2", "space_group": "P-1", "property": "orbital make-up of the electronic states", "method": {"name": "r²SCAN+U (U = 2.3 eV on Co), with Löwdin's projections of the states", "program": "our DFT code", "known_error": "In our tests on eleven compounds of Cr to Ni, VASP's U, which acts on other orbitals than our DFT code's, gave the d states 1 to 9 points more of the valence edge, in one made the lowest empty state another band's, and moved the d states' centre up by up to 0.4 eV and the anion's p down by up to 0.6 in the five where those were compared, while another choice of orbitals often changes a share by 10 to 60% of itself."}, "notes": ["Our DFT code projects the states on free atoms' orbitals, made orthogonal by Löwdin's method, and our own script averages over energy, so counts and shares are approximate.", "A shell's centre is the mean energy of the middle 80% of its filled states, over all its element's atoms, and its marks are the means around their 10% and 90% points. Its count includes its share of the bonds, so a formally empty shell has one too.", "What a shell has below the lowest energy that is counted, as in the 2s bands of N, O and F, is left out, so its count can be short.", "Energies are from the valence-band top, and states are counted down to −12 eV. A shell may have gaps between its marks, so its centre is a mean and needn't be a level. Weight in a distant band can pull a mark far out, and the centre too.", "The U lowers the filled states of the shell that it acts on and raises the empty ones, so these figures depend on its size.", "The shares of the highest filled and the lowest empty state are means over any states that are degenerate with them. Those within 0.3 eV can differ, since a flatter band nearby can outweigh that state.", "The rest of the states lies in shells that aren't named, such as most elements' outer s, or in no orbital, as between the atoms. Most metals' empty p shells aren't projected on, so their neighbours' counts and shares take in part of that weight.", "The empty d shell of Sr is projected on for the shares, and not for the counts.", "The d shell of Sr is wide enough to take in part of the neighbours' states, so its weight in the filled states can be too high.", "The remaining notes are on the crystal's structure and ground state.", "In our tests on oxides, the gap in r²SCAN with a U missed measured ones by 0.5 eV on average, and was about as often too wide as too narrow.", "r²SCAN+U can choose the wrong magnetic order, or give one to a crystal that really has none."], "caution": "The crystal's structure or ground state is in some doubt; see the notes after the results.", "structure": {"cell": {"a": 5.95, "b": 6.933, "c": 8.757, "alpha": 109.56, "beta": 102.77, "gamma": 101.27}, "sites": [["Sr", "2i", 0.2341, 0.2192, 0.4391], ["Co", "2i", 0.1984, 0.821, 0.0413], ["P", "2i", 0.1047, 0.5872, 0.2746], ["P", "2i", 0.3489, 0.0332, 0.8031], ["O", "2i", 0.0682, 0.3984, 0.1009], ["O", "2i", 0.1078, 0.45, 0.663], ["O", "2i", 0.1386, 0.7968, 0.2388], ["O", "2i", 0.1518, 0.9406, 0.8721], ["O", "2i", 0.2228, 0.012, 0.6276], ["O", "2i", 0.3363, 0.5875, 0.3905], ["O", "2i", 0.4487, 0.083, 0.1948], ["O", "2i", 0.4876, 0.7396, 0.0674]], "relaxed_in": "r²SCAN+U (U = 2.3 eV on Co)", "starting_structure": "a calculated one from the Alexandria database"}, "values": {"filled_shells": {"Co 3d": {"electrons_per_atom": 6.8, "centre_eV": -4.74, "lower_mark_eV": -7.3, "upper_mark_eV": -1.4}, "P 3p": {"electrons_per_atom": 1.0, "centre_eV": -4.86, "lower_mark_eV": -6.7, "upper_mark_eV": -2.3}, "O 2p": {"electrons_per_atom": 5.0, "centre_eV": -2.79, "lower_mark_eV": -6.3, "upper_mark_eV": -0.6}}, "shares_within_0.3_eV_of_the_valence_band_top_percent": {"O 2p": 94, "Co 3d": 3, "Sr 4d": 1, "the rest": 1}, "shares_within_0.3_eV_of_the_conduction_band_bottom_percent": {"O 2p": 79, "Co 3d": 18, "Sr 4d": 1, "the rest": 2}, "shares_of_the_highest_filled_state_percent": {"O 2p": 95, "Co 3d": 3, "Sr 4d": 1, "the rest": 1}, "shares_of_the_lowest_empty_state_percent": {"O 2p": 76, "Co 3d": 19, "Sr 4d": 1, "P 3p": 1, "the rest": 3}}, "ground_state": {"method": "r²SCAN+U", "program": "our DFT code", "energy_above_hull_meV_per_atom": 161, "magnetic_order": "antiferromagnetic"}, "notes_on_the_results": {"notes": ["The remaining notes are on the crystal's structure and ground state.", "The electrons with a U may settle in several states, and this is the lowest that a search found in this cell."]}, "run_times": {"this_property": ["Our DFT code, r²SCAN+U single point with density of states, 2 runs (24 atoms, 120 k-points, 630-point k-mesh for the density of states, spin-polarised): 7.7 to 10 min each on 16 vCPUs (AMD EPYC).", "Of these, the runs added for the analysis of the shells (methods run: r²SCAN+U) used 2.0 vCPU-hours.", "Of these, the runs added for the analysis of the band edges (methods run: r²SCAN+U) used 2.8 vCPU-hours.", "A calculation may also rest on runs that weren't added for it."]}}